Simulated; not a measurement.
{"formula": "SrLaO2(O2)", "space_group": "Cm", "property": "surface energy and band edges", "of": {"face": "(0 0 1)", "terminations": ["Sr, with O at 0.65 Å beneath it as cut", "O, with O at 0.80 Å and La at 2.44 Å beneath it as cut"]}, "method": {"name": "r²SCAN on a slab", "program": "dft"}, "notes": ["The cut breaks 27.9 Sr–O (2.71 to 2.85 Å) bonds per nm², for the two new faces together.", "The slab's two sides differ, so its energy and stress are their means, and any pair of numbers is in the order of the terminations.", "The slab is bare and stoichiometric. A learned potential (PET-OMat) chose its cut.", "The remaining notes are on the crystal's structure and ground state.", "Where the moments lie on non-metals, the gap in r²SCAN can be far narrower than a hybrid functional's.", "r²SCAN can choose the wrong magnetic order, or give one to a crystal that really has none."], "caution": "Some of these results are doubtful; see the notes after them.", "values": {"mean_surface_energy_J_per_m2": null, "ionisation_energy_eV": null, "electron_affinity_eV": null}, "structure": {"cell": {"a": 6.924, "b": 4.14, "c": 7.007, "beta": 97.97}, "sites": [["Sr", "2a", 0, 0, 0], ["La", "2a", 0.3975, 0, 0.418], ["O", "2a", 0.0513, 0, 0.3739], ["O", "2a", 0.3538, 0, 0.0932], ["O", "2a", 0.6332, 0, 0.7701], ["O", "2a", 0.7708, 0, 0.654]], "relaxed_in": "r²SCAN", "starting_structure": "a calculated one from the Alexandria database", "slab": {"atoms": 18, "thickness_A": 20.8, "surface_cell": {"a": 4.14, "b": 4.03, "gamma": 59.1}}}, "ground_state": {"method": "r²SCAN", "program": "dft", "energy_above_hull_meV_per_atom": 90, "magnetic_order": "ferromagnetic", "kind_of_order_is_decided_in_this_method": false}, "notes_on_the_results": {"notes": ["Those differ slightly, which adds to the error of any difference between the runs, and can by itself fail a check.", "As cut, the slab has an electric field inside, from a polar cut or from charge that passes between its sides, and it wasn't relaxed. Another termination of this face needn't have one. Such a field tilts a slab's levels, and makes its energy depend on its thickness. So its figures are unreliable, and none is given as a value.", "The remaining notes are on the crystal's structure and ground state.", "The magnetic order is undecided, since the lowest states are too close to rank with confidence.", "The gap depends on the order: in r²SCAN and on the same k-points, another state, with opposed spins and no net moment, has a gap that is 0.13 eV wider."], "on_the_method": {"known_error": "None applies, since it gives no value."}}, "run_times": {"this_property": ["The learned potential PET-OMat, first guess at the structure, which DFT may not use (6 atoms): 9 s on 4 vCPUs (AMD EPYC).", "The learned potential PET-OMat, screening and relaxations of candidate slabs, 4 runs (at most 96 atoms): from 42 s (1 face) to 4.0 min (12 faces) on 16 vCPUs, summing to 7.1 min.", "r²SCAN single point (36 atoms, 28 k-points, spin-polarised, cell with vacuum): 6 s on one H100 GPU.", "r²SCAN single point, 4 runs (spin-polarised): from 8 s (6 atoms, 245 k-points) to 99 s (18 atoms, 49 k-points, cell with vacuum) on 4 vCPUs, summing to 3.0 min.", "r²SCAN single point, 6 runs (spin-polarised): from 30 s (6 atoms, 1,960 k-points) to 7.9 min (36 atoms, 112 k-points, cell with vacuum) on 16 vCPUs, summing to 18 min.", "r²SCAN relaxation in a fixed cell, 2 runs (spin-polarised, cell with vacuum, 7 steps): 58 s (24 atoms, 18 k-points) and 5.7 min (36 atoms, 45 k-points) on 16 vCPUs (AMD EPYC).", "r²SCAN relaxation in a fixed cell (24 atoms, 45 k-points, spin-polarised, cell with vacuum, 6 steps): 7 s on one H100 GPU.", "r²SCAN single point with band energies, 2 runs (36 atoms, 112 k-points, bands at 35 k-points, spin-polarised, cell with vacuum): 4.8 to 6.8 min each on 16 vCPUs (AMD EPYC).", "HSE06 single point with band energies (6 atoms, 75 k-points, bands at 7 k-points, spin-polarised): 22 s on 16 vCPUs (AMD EPYC).", "r²SCAN single point with band energies, 2 runs (6 atoms, bands at 1 k-point, spin-polarised): 8 s (196 k-points) and 11 s (75 k-points) on 4 vCPUs.", "HSE06 single point (24 atoms, 15 k-points, spin-polarised, cell with vacuum): 45 min on 16 vCPUs (Intel Xeon).", "r²SCAN single point, 24 runs (spin-polarised): from 17 s (24 atoms, 15 k-points, cell with vacuum) to 6.3 min (36 atoms, 112 k-points, cell with vacuum) on 16 vCPUs (AMD EPYC), summing to 50 min.", "r²SCAN single point, 2 runs (6 atoms, 280 k-points, spin-polarised): 21 to 29 s each on 4 vCPUs (AMD EPYC).", "r²SCAN relaxation in a fixed cell, 12 runs (spin-polarised, cell with vacuum): from 71 s (24 atoms, 54 k-points, 6 steps) to 4.7 min (36 atoms, 54 k-points, 7 steps) on 16 vCPUs (AMD EPYC), summing to 27 min.", "HSE06 single point, 4 runs (24 atoms, 15 k-points, spin-polarised, cell with vacuum): 2.0 to 2.7 min each on 16 vCPUs (AMD EPYC), summing to 9.2 min.", "Together these used 47 vCPU-hours and 13 s of an H100.", "These runs were for 7 cuts of its faces together."]}}